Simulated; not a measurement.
{"formula": "Sc6MgAl5", "space_group": "Cmmm", "property": "plasma frequency and Fermi velocity", "method": {"name": "r²SCAN", "program": "The DFT code and BoltzTraP2 26.3.1", "known_error": "In our tests on 28 metals, its plasma frequencies missed the measured ones by 13% in the median and were mostly too high, most of all in the magnets Fe and FeSn, at 1.7 and 2.6 times the measured."}, "notes": ["BoltzTraP2 interpolated the bands from 392 irreducible k-points. The sums over the Fermi surface are at 300 K, without spin–orbit coupling. The plasma frequency is Drude's, unscreened. All electrons are taken to have one mean free path λ, which isn't calculated. Correlations that make electrons heavier are left out."], "structure": {"cell": {"a": 4.824, "b": 14.488, "c": 6.762}, "sites": [["Sc", "4k", 0, 0, 0.2564], ["Sc", "8n", 0, 0.3304, 0.2507], ["Mg", "2b", 0.5, 0, 0], ["Al", "2c", 0.5, 0, 0.5], ["Al", "4i", 0, 0.1611, 0], ["Al", "4j", 0, 0.1656, 0.5]], "relaxed_in": "r²SCAN", "starting_structure": "a calculated one from the Alexandria database"}, "values": {"plasma_frequency_eV": 3.08, "rms_fermi_velocity_1e5_m_per_s": 4.13, "resistivity_times_mean_free_path_1e-16_ohm_m2": 22.4, "lowest_plasma_frequency_eV": 2.76, "highest_plasma_frequency_eV": 3.33, "resistivity_times_mean_free_path_along_best_axis_1e-16_ohm_m2": 19.9, "resistivity_times_mean_free_path_along_worst_axis_1e-16_ohm_m2": 27.1}, "ground_state": {"method": "r²SCAN", "program": "dft", "energy_above_hull_meV_per_atom": 1, "magnetic_order": "none"}, "notes_on_the_results": {"notes": ["The plasma frequency is 3.33 eV along c, 3.13 along b and 2.76 along a, with a root mean square of 3.08. On their own k-mesh, these sums have 0.42 states per eV and atom at the Fermi level.", "The resistivity times λ is 19.9 × 10⁻¹⁶ Ω m² along c, 21.5 along b and 27.1 along a, with a harmonic mean of 22.4."]}, "run_times": {"this_property": ["r²SCAN single point with band energies, 5 runs (12 atoms, 192 k-points): from 9 s (bands at 70 k-points) to 19 s (bands at 392 k-points) on 16 vCPUs (AMD EPYC), summing to 66 s.", "BoltzTraP2, band interpolation and Boltzmann transport, 3 runs (12 atoms): from 3 s (6 bands, 70 irreducible k-points) to 4 s (7 bands, 392 irreducible k-points) on 4 vCPUs (AMD EPYC), summing to 10 s.", "Together these used 18 vCPU-minutes."]}}